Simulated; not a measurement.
{"formula": "Tb2FeGa8", "space_group": "P4/mmm", "property": "surface energy and work function", "of": {"face": "(1 0 0)", "terminations": ["5 Ga, with Tb2FeGa3 at 2.11 Å beneath it as cut", "Tb2FeGa3, with 5 Ga at 2.11 Å beneath it as cut"]}, "method": {"name": "r²SCAN on a slab", "program": "our DFT code", "known_error": "In our r²SCAN tests on four faces of Fe and Ni, work functions were 0.25 to 1.0 eV too low, and Fe's mean surface energy matched measurement; other magnets' are untested."}, "notes": ["The slab was started in the crystal's magnetic order, and no other was tried at the face.", "The surface stress is rough: in our test on one face of a metal, it went from 0.8 to 1.9 N/m with the mesh and the thickness.", "The moments are sizes, for each element's outermost atoms, however deep those lie. Each is within a sphere whose radius is about 0.4 of its atom's shortest bond, so a change in that bond at the face changes the value by that alone.", "The cut breaks 21.3 Ga–Ga (2.98 to 3.02 Å), 17.0 Tb–Ga (2.98 to 3.01 Å) and 4.3 Fe–Ga (2.48 Å) bonds per nm², for the two new faces together.", "The slab's two sides differ, so its energy and stress are their means, and any pair of numbers is in the order of the terminations.", "The slab is bare and stoichiometric. A learned potential (PET-OMat) chose its cut and starting positions, from which r²SCAN relaxed it, with its middle held. A reconstruction may have been missed, and no other thickness was tried.", "The remaining notes are on the crystal's structure and ground state.", "Tb is calculated as trivalent, with its 4f electrons held in the core, so their moment and levels are left out. Its PAW file is pslibrary's, regenerated with an added f projector that was set by agreement with VASP.", "r²SCAN puts the magnetic metals Cr, Fe and Co too low in energy beside many of their compounds, so one that has been made can seem unstable, most of all where that element is among its competing phases.", "r²SCAN can give a metal moments that are too large, or that the real one lacks, and can choose the wrong order."], "caution": "Some of these results are doubtful; see the notes after them.", "values": {"mean_surface_energy_J_per_m2": 1.06, "work_function_eV": [4.41, 3.54], "mean_tensile_surface_stress_averaged_over_directions_N_per_m": 1.5, "outer_atoms_move_out_from_slab_middle_A": [{"Ga": {"least": -0.04, "greatest": 0.18}}, {"Ga": {"least": -0.22, "greatest": 0.03}, "Fe": -0.04, "Tb": 0.03}], "moment_within_spheres_of_topmost_atoms_μB": [{"Fe": 2.24}, {"Fe": 2.59}], "their_moment_within_spheres_in_the_crystal_μB": [{"Fe": 2.05}, {"Fe": 2.05}]}, "structure": {"cell": {"a": 4.221, "c": 11.127}, "sites": [["Tb", "2g", 0, 0, 0.3075], ["Fe", "1a", 0, 0, 0], ["Ga", "2e", 0, 0.5, 0.5], ["Ga", "2h", 0.5, 0.5, 0.3059], ["Ga", "4i", 0, 0.5, 0.1169]], "relaxed_in": "r²SCAN", "starting_structure": "a calculated one from the Materials Project", "slab": {"atoms": 66, "thickness_A": 12.7, "surface_cell": {"a": 8.44, "b": 11.9, "gamma": 110.8}}}, "ground_state": {"method": "r²SCAN", "program": "our DFT code", "energy_above_hull_meV_per_atom": 20, "magnetic_order_without_4f_moments": "antiferromagnetic"}, "notes_on_the_results": {"notes": ["Relaxing forms new Ga–Ga bonds of 2.61 Å in place of severed ones.", "It moves Ga atoms by up to 2.3 Å, so the values are of a face that has rearranged, and may no longer end as it was cut."]}, "run_times": {"this_property": ["The learned potential PET-OMat, first guess at the structure, which DFT may not use (22 atoms): 10 s on 4 vCPUs (AMD EPYC).", "The learned potential PET-OMat, screening and relaxations of candidate slabs, 3 runs (at most 96 atoms): from 90 s (1 face) to 4.8 min (9 faces) on 16 vCPUs (AMD EPYC), summing to 8.2 min.", "Our DFT code, r²SCAN relaxation in a fixed cell, 4 runs (spin-polarised, cell with vacuum): from 33 s (22 atoms, 49 k-points, 5 steps) to 17 min (66 atoms, 20 k-points, 7 steps) on 16 vCPUs (AMD EPYC), summing to 36 min.", "Our DFT code, r²SCAN single point, 7 runs (spin-polarised): from 37 s (22 atoms, 100 k-points, cell with vacuum) to 13 min (66 atoms, 35 k-points, cell with vacuum) on 16 vCPUs (AMD EPYC), summing to 31 min.", "Together these used 20 vCPU-hours.", "These runs were for 4 cuts of its faces together."]}}